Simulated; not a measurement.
{"formula": "Na3LiZnTeO6", "space_group": "C2", "property": "effective masses", "method": {"name": "r²SCAN without spin–orbit coupling or phonons, as the bare bands' conductivity masses, averaged over each edge's carriers at 300 K", "program": "The DFT code and BoltzTraP2 26.3.1", "known_error": "We have no test on bands as narrow as its holes', whose masses depend strongly on the functional, and whose real carriers often hop as small polarons, while in our tests the electrons' masses of 12 semiconductors were 8% off HSE06's."}, "notes": ["A carrier's mass is the harmonic mean over directions.", "The distance to the next band is the least at one k-point, among the states within 0.1 eV of the edge.", "Coordinates of k are in the reciprocal axes of the conventional cell.", "The remaining notes are on the crystal's structure and ground state.", "The gap in r²SCAN is typically 20 to 30% too narrow, by our tests."], "values": {"electron_mass_mₑ": 0.44, "electron_masses_by_direction_mₑ": {"at 4° from the normal to the bc plane": 0.43, "along b": 0.44, "at 4° from c": 0.47}, "electron_density_of_states_mass_mₑ": 0.44, "effective_density_of_conduction_states_at_300_K_per_cm3": 7.2e+18, "conduction_bottom_at": "Γ", "distance_to_the_next_conduction_band_eV": 3.76, "hole_mass_mₑ": 7.9, "hole_masses_by_direction_mₑ": {"at 5° from a": 6.1, "along b": 6.3, "at 5° from the normal to the ab plane": 18}, "hole_density_of_states_mass_mₑ": 22, "effective_density_of_valence_states_at_300_K_per_cm3": 2.6e+21, "valence_top_at": "near k = (0.25, 1, −0.2)", "distance_to_the_next_valence_band_eV": 0.01}, "structure": {"cell": {"a": 5.335, "b": 9.2, "c": 5.606, "beta": 108.7}, "sites": [["Na", "2a", 0, 0, 0], ["Na", "2a", 0, 0.3184, 0], ["Na", "2a", 0, 0.6713, 0], ["Li", "2b", 0, 0.1623, 0.5], ["Zn", "2b", 0, 0.8309, 0.5], ["Te", "2b", 0, 0.4961, 0.5], ["O", "4c", 0.2149, 0.6501, 0.706], ["O", "4c", 0.2253, 0.3463, 0.7072], ["O", "4c", 0.2331, 0.4929, 0.2955]], "relaxed_in": "r²SCAN", "starting_structure": "a calculated one from the Open Quantum Materials Database"}, "ground_state": {"method": "r²SCAN", "program": "dft", "energy_above_hull_meV_per_atom": 0, "magnetic_order": "none"}, "run_times": {"this_property": ["r²SCAN single point with band energies, 5 runs (12 atoms, 84 k-points): from 5 s (bands at 129 k-points) to 20 s (bands at 320 k-points) on 16 vCPUs, summing to 72 s.", "r²SCAN single point with band energies (12 atoms, 84 k-points, bands at 1 k-point): 11 s on 4 vCPUs (Intel Xeon).", "BoltzTraP2, band interpolation and Boltzmann transport (12 atoms, 3 bands, 635 irreducible k-points): 8 s on 4 vCPUs (AMD EPYC).", "Together these used 20 vCPU-minutes."]}}